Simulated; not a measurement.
{"formula": "BaSb2B4O12", "space_group": "C2/c", "property": "refractive index and optical absorption", "method": {"name": "r²SCAN by independent particles, moved to HSE06's gap, without excitons, local fields, phonons or spin–orbit coupling", "program": "dft", "known_error": "In our tests on 54 crystals with direct gaps over 1.2 eV, it missed the refractive index measured below the gap by 3% on average, while Abbe numbers were about a quarter too high, and absorption near the edge was often only half the measured."}, "notes": ["If p, d or f levels of Sb form a band edge, spin–orbit coupling mixes them, which can brighten a weak or forbidden transition, though not one that parity forbids, and can shrink the spread between polarisations.", "The remaining notes are on the crystal's structure and ground state.", "The gap in r²SCAN is typically 20 to 30% too narrow, by our tests."], "values": {"refractive_index_at_long_wavelengths": 1.72, "electronic_permittivity": 2.95, "refractive_index_at_589_nm": 1.74, "refractive_index_at_589_nm_by_polarisation": {"at 3° from c": 1.68, "along b": 1.76, "nearly perpendicular to the bc plane": 1.77}, "birefringence_at_long_wavelengths": 0.083, "birefringence_at_589_nm": 0.086, "abbe_number": 59, "onset_of_direct_absorption_at_1_per_μm_eV": 5.87, "onset_above_band_gap_eV": 0.39, "onset_of_direct_absorption_at_10_per_μm_eV": 6.34, "direct_absorption_at_589_nm_per_μm": 0, "efficiency_of_an_ideal_solar_cell_0.5_μm_thick_by_direct_absorption_percent": 0.0}, "structure": {"cell": {"a": 6.982, "b": 11.857, "c": 11.108, "beta": 102.64}, "sites": [["Ba", "4e", 0, 0.5339, 0.25], ["Sb", "4c", 0.25, 0.25, 0], ["Sb", "4e", 0, 0.1924, 0.25], ["B", "8f", 0.1175, 0.0273, 0.8915], ["B", "8f", 0.1482, 0.1719, 0.6203], ["O", "8f", 0.0279, 0.2617, 0.5872], ["O", "8f", 0.0768, 0.0621, 0.6232], ["O", "8f", 0.1531, 0.3186, 0.3423], ["O", "8f", 0.1627, 0.0768, 0.3543], ["O", "8f", 0.1939, 0.1824, 0.1486], ["O", "8f", 0.2255, 0.4049, 0.0624]], "relaxed_in": "r²SCAN", "starting_structure": "a measured one from the Crystallography Open Database"}, "ground_state": {"method": "r²SCAN", "program": "dft", "energy_above_hull_meV_per_atom": 0, "magnetic_order": "none"}, "notes_on_the_results": {"notes": ["Every transition is moved up by 1.16 eV, which makes the least direct gap 5.69 eV, as in HSE06. The band gap in HSE06 is 5.48 eV, and without phonons nothing is absorbed between the two.", "The transition across r²SCAN's least direct gap, at Γ, is forbidden or nearly so: its Kane energy 2|p|²/m is under 0.01 eV. The first transition at that point whose mean Kane energy is 1 eV or more lies 2.36 eV higher.", "Some polarisation reaches 1 per μm at 5.73 eV, and at 6.21 eV all of them do, a spread of 0.48 eV. The first polarisation lies at 51° from c and the last at 33° from c, 84° apart.", "Up to 13 eV, the mean ε₂, smoothed, has peaks of 1.1 at 7.2 eV and 4.3 at 10.3 eV.", "The onsets share the error of HSE06's gap. In our tests on crystals other than halides to which it gave 4 to 6 eV, HSE06 missed 14 measured band gaps by 0.4 eV on average, nearly always too narrow, and 28 edges of absorption by as much, either way."]}, "run_times": {"this_property": ["HSE06 single point (38 atoms, 12 k-points): 20 s on 16 vCPUs (AMD EPYC).", "r²SCAN single point with independent-particle optics, 2 runs (38 atoms, 45 k-points): 18 s (1 k-point for the optics, 77 empty bands) and 6.2 min (112 empty bands) on 16 vCPUs (AMD EPYC).", "Together these used 1.8 vCPU-hours."]}}